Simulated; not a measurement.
{"formula": "C6H8CaN2O8S2", "space_group": "P-1", "property": "band gap", "method": {"name": "HSE06, without phonons or spin–orbit coupling, but for the values that name the coupling", "program": "dft", "known_error": "In our tests on 150 semiconductors to which it gave 1 to 4 eV, HSE06 missed the measured gap by 0.3 eV on average, and was up to about 1 eV too narrow in ionic ones."}, "notes": ["HSE06's band edges were sought on its k-mesh, at points where the ground state's bands lie at or near their edges, and where its own levels pointed to a narrower gap. So a place that symmetry doesn't fix is usually taken from those bands, and is only rough.", "Coordinates of k are in the reciprocal axes of the conventional cell."], "values": {"band_gap_eV": 3.54, "gap_type": "indirect, but nearly direct", "valence_top_at": "near k = (0.2, 0.25, −0.5)", "conduction_bottom_at": "zone-boundary point k = (0, 0, 0.5)", "least_direct_gap_eV": 3.56, "least_direct_gap_at": "zone-boundary point k = (0, 0, 0.5)", "band_gap_with_spin_orbit_eV": 3.54}, "structure": {"cell": {"a": 6.984, "b": 7.857, "c": 11.373, "alpha": 93.37, "beta": 100.05, "gamma": 110.93}, "sites": [["Ca", "2i", 0.0666, 0.2164, 0.422], ["C", "2i", 0.0059, 0.5396, 0.9464], ["C", "2i", 0.1647, 0.2247, 0.7172], ["C", "2i", 0.2181, 0.7314, 0.1299], ["C", "2i", 0.3001, 0.3335, 0.8333], ["C", "2i", 0.3645, 0.8868, 0.2219], ["C", "2i", 0.4752, 0.4359, 0.0404], ["O", "2i", 0.0766, 0.0553, 0.7184], ["O", "2i", 0.1527, 0.3143, 0.6299], ["O", "2i", 0.2184, 0.7022, 0.664], ["O", "2i", 0.2376, 0.0062, 0.5031], ["O", "2i", 0.2403, 0.5394, 0.4413], ["O", "2i", 0.2792, 0.2686, 0.2814], ["O", "2i", 0.3944, 0.8544, 0.3298], ["O", "2i", 0.4449, 0.0384, 0.1846], ["N", "2i", 0.1129, 0.5679, 0.1562], ["N", "2i", 0.4261, 0.5065, 0.8434], ["H", "2i", 0.2021, 0.5794, 0.6837], ["H", "2i", 0.2644, 0.6148, 0.5174], ["H", "2i", 0.2657, 0.6236, 0.3811], ["H", "2i", 0.2777, 0.9507, 0.4369], ["H", "2i", 0.3145, 0.1746, 0.2408], ["H", "2i", 0.3427, 0.7908, 0.7208], ["H", "2i", 0.3652, 0.054, 0.5676], ["H", "2i", 0.3865, 0.3825, 0.2709], ["S", "2i", 0.1779, 0.7642, 0.9784], ["S", "2i", 0.296, 0.2298, 0.9639]], "relaxed_in": "r²SCAN+rVV10", "starting_structure": "a calculated one from the Materials Cloud three-dimensional crystals database, as copied in the data set Massive Atomic Diversity"}, "ground_state": {"method": "r²SCAN+rVV10", "program": "dft", "energy_above_hull_meV_per_atom": 143, "band_gap_eV": 2.84, "magnetic_order": "none"}, "notes_on_the_results": {"notes": ["Spin–orbit coupling doesn't change the gap in r²SCAN on this structure, and so is taken not to change HSE06's."]}, "run_times": {"this_property": ["HSE06 single point with band energies (54 atoms, 18 k-points, bands at 7 k-points): 47 s on 32 vCPUs (AMD EPYC).", "r²SCAN single point, 2 runs (54 atoms): 10 s (18 k-points) and 21 s (80 k-points) on 16 vCPUs (AMD EPYC).", "r²SCAN single point with band energies, 2 runs (54 atoms, 18 k-points): 17 s (bands at 38 k-points) and 30 s (bands at 104 k-points) on 16 vCPUs (AMD EPYC).", "r²SCAN+SOC single point with band energies (54 atoms, 18 k-points, with a search for the band edges over many further k-points): 23 s on 16 vCPUs (AMD EPYC).", "Together these used 52 vCPU-minutes.", "Of these, the runs added for a study of the band edges with spin–orbit coupling (methods run: r²SCAN, r²SCAN+SOC) used 27 vCPU-minutes.", "A calculation may also rest on runs that weren't added for it."]}}